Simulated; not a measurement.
{"molecule": "ScCl2(SMe)", "what": "How dichloro(methanethiolato)scandium ionises, takes up an electron and breaks into ions, in the gas", "formula": "CH3Cl2SSc", "ligands": {"SMe": "methanethiolato"}, "about": "Each species is calculated as one molecule in vacuum, in its lowest form found. Molecules are chosen to fill series, and some have never been made.", "series": ["The ions of MCl2(SMe), in the gas", "The ions of ScCl2X, in the gas", "The ions of ScCl₃₋ₙ(SMe)ₙ, in the gas", "Ions by the loss of Cl from MCl2(SMe), in the gas", "Ions by the loss of Cl from ScCl2X, in the gas", "Ions by the loss of SMe from MCl2(SMe), in the gas", "Ions by the loss of X from ScCl2X, in the gas"], "method": {"program": "PySCF 2.15.1, with density fitting. Our own code converges most of its orbitals, by direct minimisation, moves the atoms, and does some of its sums in a faster order.", "structures": "Relaxed in ωB97X-D3(BJ) and def2-TZVP (def2-SVP on C and H past 12 atoms), with core potentials beyond Kr, and with diffuse s and p functions for an anion. Differences of its forces gave the harmonic vibrations. Hirshfeld's charges and spins rest on spherical, spin-restricted Hartree–Fock atoms in their ground configurations, with fractional fillings.", "search": "A neutral's shapes, conformers and spins were searched with the learned potential OrbMol-v2, and then with DFT. Each ion was relaxed in its likely spins, first in def2-SVP, from the neutral's structure, from forms that the potential proposed and, with up to 8 atoms, from stretched and bent ones. SMe⁺ also started with a hydrogen moved on to the radical's N, O or S. An ion is given in the lowest form that any start reached, even if its bonds changed. Other isomers weren't searched for, and may lie lower. For ScCl(SMe)⁺, a low form with other bonds that the search had passed over was then tried in ωB97M-V. Whatever its spin, such a further form is given only if, with the shared terms, it's over 0.05 eV below the first in ωB97M-V, and below it in another functional too.", "energies": "Differences of single points on those structures, with all electrons and scalar relativity (X2C), in x2c-TZVPPall with diffuse s, p and d functions (on H, x2c-TZVPall with a diffuse s). Each electronic state is the lowest found in ωB97X-D3(BJ), and the other methods start from it. Open shells are unrestricted, and so is a singlet where that was found to lower it. The main method is ωB97M-V, whose VV10 term is added after convergence, and B2GP-PLYP is a double hybrid. Each species has the spin that is lowest in ωB97M-V, unless all three other functionals put another lower. PBE0, and r²SCAN more so, tend to spread a hole or an extra electron too widely, which makes such ions too stable. An anion counts only if it holds its electron, in ωB97M-V and at its own structure, since the energy of one that doesn't depends on the basis.", "CCSD(T)": "On BHandHLYP's determinant of the same state, in x2c-QZVPPall with diffuse s to f functions (on H, x2c-TZVPPall with diffuse s and p). The empty orbitals are cut to the natural ones with fillings over about 10⁻⁴, and MP2 adds the rest. The valence is correlated, with the outer core of groups 1 to 12 and the filled d shell of groups 13 and 14. It isn't extrapolated to a complete basis.", "shared_terms": "Every method's value includes the same spin–orbit shift, from two-component X2C with Boettger's screening, in a split-valence basis, with 30% exact and 70% non-collinear Slater exchange, whose spin part is scaled where a transition metal's spin would otherwise change. In tests that scaling itself lowered a state by up to 0.14 eV (2% of an ionisation energy), and which states had it isn't recorded. The shift can also miss much of a degenerate level's lowering, which matters most in small radicals of heavy metals. Adiabatic values and thresholds are for 0 K, with the same unscaled zero-point energies. Vertical ones have none. An affinity is positive where the anion lies below the neutral.", "neutrals_whose_search_was_refined_in_PBE0-D3(BJ)_in_dft": ["ScCl2(SMe)", "ScCl2", "SMe"]}, "checks_against_measurements": ["On 24 measured vertical ionisation energies of transition metals' compounds (d⁰ and d¹⁰ halides and oxides, metallocenes and two carbonyls), ωB97M-V is off by a mean of 0.22 eV (2.3%), which passes the limit of 5% that was set beforehand, as do its trends. It had no case like this one, so this counts as unchecked.", "On 23 measured adiabatic ionisation energies of transition metals' compounds (small oxides, carbonyls, Cp compounds and three monofluorides), ωB97M-V is off by a mean of 0.22 eV (2.9%), which passes the limit of 5% that was set beforehand, as do its trends. It had no case like this one, so this counts as unchecked.", "On 36 measured adiabatic electron affinities of transition metals' compounds (mostly oxides and carbonyls, with only two halides), ωB97M-V is off by a mean of 0.20 eV (9.8%), which passes the limit of 12% that was set beforehand, as do its trends. It had no case like this one, so this counts as unchecked.", "On 14 measured vertical detachment energies (two thirds of them of metal halides' closed-shell anions), ωB97M-V is off by a mean of 0.13 eV (2.7%), but that is too few to judge. It gave no value for 1 more. Its mean signed error is -2.0%, and its largest is 0.22 eV. Its differences between related molecules are 17% off, and 5 of the 5 that are clearly not zero have the right sign. The other methods' mean errors are PBE0-D3(BJ) 11.1% on 14, r²SCAN-D4 15.0% on 14, B2GP-PLYP-D3(BJ) 5.4% on 14, CCSD(T) 1.2% on 14.", "On 16 measured thresholds of dissociative ionisation (of halomethanes, three hydrides and three carbonyls), ωB97M-V is off by a mean of 0.25 eV (2.1%), which passes the limit of 3% that was set beforehand, as do its trends. It had no case like this one, so this counts as unchecked.", "Vertical affinities and the other thresholds have no check of their own."], "check_of_the_search": "120 of these molecules, of up to 25 atoms, were drawn at random and calculated again from other starts, with twice the search. Of 63 main-group ones, 59 kept their ionisation energies and adiabatic affinity within 0.05 eV (about 0.5% of an ionisation energy), and in 1 a value changed by over 0.2 eV or only one search found the ion. Of 57 with a transition metal, 54 kept their ionisation energies and adiabatic affinity within 0.05 eV (about 0.5% of an ionisation energy), and in none a value changed by over 0.2 eV or only one search found the ion.", "check_in_a_second_code": "Psi4 1.11 repeated ωB97M-V's single points for 56 small molecules drawn at random, from its own first guess and with no search for the electronic state. Of 99 adiabatic ionisation energies and affinities, 88 agree within 0.02 eV (about 0.2% of an ionisation energy, or 1% of an affinity), and 9 differ by over 0.1 eV. In 8 of those Psi4's total energies are the higher, as they would be if it stopped in a higher state. The median difference is 0.3 meV. ", "doubts": ["Some of these results are doubtful; see the notes after them."], "ionisation": {"vertical_ionisation_energy": {"eV": {"ωB97M-V": 9.52, "PBE0-D3(BJ)": 9.44, "r²SCAN-D4": 9.42, "B2GP-PLYP-D3(BJ)": 9.5, "CCSD(T)": 9.6}, "agreement": "They agree on its sign, and span 0.18 eV (2% of ωB97M-V's).", "of_which_eV": {"spin–orbit": 0.0}}, "adiabatic_ionisation_energy": {"eV": {"ωB97M-V": 8.91, "PBE0-D3(BJ)": 8.81, "r²SCAN-D4": 8.77, "B2GP-PLYP-D3(BJ)": 8.91, "CCSD(T)": 8.99}, "agreement": "They agree on its sign, and span 0.22 eV (2% of ωB97M-V's).", "of_which_eV": {"zero-point": -0.02, "spin–orbit": 0.0}}, "the_ion's_relaxation_from_the_neutral's_structure_in_ωB97M-V_eV": -0.58, "the_orbital_that_is_emptied_in_ωB97M-V": {"percent_on": {"S 3p": 80, "Sc 3d": 10, "H 1s": 5}, "rms_radius_Å": 1.5, "without_that_electron_it_is_a": "doublet"}}, "attachment": {"vertical_electron_affinity": {"eV": {"ωB97M-V": 1.35, "PBE0-D3(BJ)": 1.34, "r²SCAN-D4": 1.32, "B2GP-PLYP-D3(BJ)": 1.25, "CCSD(T)": 1.27}, "agreement": "They agree on its sign, and span 0.10 eV (7% of ωB97M-V's).", "of_which_eV": {"spin–orbit": 0.0}}, "adiabatic_electron_affinity": {"eV": {"ωB97M-V": 1.65, "PBE0-D3(BJ)": 1.57, "r²SCAN-D4": 1.54, "B2GP-PLYP-D3(BJ)": 1.49, "CCSD(T)": 1.49}, "agreement": "They agree on its sign, and span 0.16 eV (10% of ωB97M-V's).", "of_which_eV": {"zero-point": 0.03, "spin–orbit": 0.0}}, "anion's_vertical_detachment_energy": {"eV": {"ωB97M-V": 1.88, "PBE0-D3(BJ)": 1.82, "r²SCAN-D4": 1.75, "B2GP-PLYP-D3(BJ)": 1.73, "CCSD(T)": 1.74}, "agreement": "They agree on its sign, and span 0.15 eV (8% of ωB97M-V's).", "of_which_eV": {"spin–orbit": 0.0}}, "the_ion's_relaxation_from_the_neutral's_structure_in_ωB97M-V_eV": -0.27, "the_extra_electron's_orbital_in_the_relaxed_anion_in_ωB97M-V": {"percent_on": {"Sc 3d": 60, "Sc 4s": 23, "beyond the free atoms' filled and partly filled shells": 17}, "rms_radius_Å": 1.6, "without_that_electron_it_is_a": "singlet"}}, "breaking": {"a_threshold_is": "The least energy that an electron has to bring, for two parts at rest in their lowest forms. An ion can appear later than that, since no barrier or rate of breaking is calculated, and attachment happens only at the molecule's resonances, which aren't calculated either. A negative threshold means that the step gives out energy. To break a bond into neutrals or an ion pair, an electron usually has to excite the molecule first, which can take several eV more than the energy given. Only the breaks that are listed were calculated, and another, such as one within a ligand or the loss of H2 or HX, may need less.", "breaks": [{"parts": [{"species": "ScCl(SMe)", "name": "chloro(methanethiolato)scandium", "spins": {"ScCl(SMe)": "doublet", "ScCl(SMe)⁺": "singlet", "ScCl(SMe)⁻": "singlet"}, "in_ωB97M-V_eV": {"adiabatic ionisation energy": 6.51, "adiabatic electron affinity": 1.24}, "notes": ["ScCl(SMe) has 1 further Sc–H contact at a bonding distance (2.22 Å)."]}, {"species": "Cl", "name": "chlorine atom", "spins": {"Cl": "doublet", "Cl⁺": "triplet", "Cl⁻": "singlet"}, "in_ωB97M-V_eV": {"adiabatic ionisation energy": 12.99, "adiabatic electron affinity": 3.59}}], "thresholds": [{"bond dissociation energy at 0 K": "ScCl2(SMe) → ScCl(SMe) + Cl", "eV": {"ωB97M-V": 5.23, "PBE0-D3(BJ)": 5.29, "r²SCAN-D4": 5.4, "B2GP-PLYP-D3(BJ)": 5.5, "CCSD(T)": 5.58}, "agreement": "They agree on its sign, and span 0.35 eV (7% of ωB97M-V's).", "of_which_eV": {"zero-point": -0.06, "spin–orbit": -0.04}}, {"dissociative ionisation": "e⁻ + ScCl2(SMe) → ScCl(SMe)⁺ + Cl + 2 e⁻", "eV": {"ωB97M-V": 11.75, "PBE0-D3(BJ)": 11.69, "r²SCAN-D4": 11.69, "B2GP-PLYP-D3(BJ)": 11.78, "CCSD(T)": 11.84}, "agreement": "They agree on its sign, and span 0.15 eV (1% of ωB97M-V's).", "of_which_eV": {"zero-point": -0.04, "spin–orbit": -0.04}, "dissociation_energy_of_ScCl2(SMe)⁺_into_these_in_ωB97M-V_eV": 2.83}, {"dissociative ionisation": "e⁻ + ScCl2(SMe) → ScCl(SMe) + Cl⁺ + 2 e⁻", "eV": {"ωB97M-V": 18.22, "PBE0-D3(BJ)": 18.27, "r²SCAN-D4": 18.43, "B2GP-PLYP-D3(BJ)": 18.39, "CCSD(T)": 18.48}, "agreement": "They agree on its sign, and span 0.26 eV (1% of ωB97M-V's).", "of_which_eV": {"zero-point": -0.06, "spin–orbit": -0.01}, "dissociation_energy_of_ScCl2(SMe)⁺_into_these_in_ωB97M-V_eV": 9.31}, {"dissociative attachment": "e⁻ + ScCl2(SMe) → ScCl(SMe)⁻ + Cl", "eV": {"ωB97M-V": 3.99, "PBE0-D3(BJ)": 4.05, "r²SCAN-D4": 4.13, "B2GP-PLYP-D3(BJ)": 4.26, "CCSD(T)": 4.06}, "agreement": "They agree on its sign, and span 0.27 eV (7% of ωB97M-V's).", "of_which_eV": {"zero-point": -0.07, "spin–orbit": -0.04}, "dissociation_energy_of_ScCl2(SMe)⁻_into_these_in_ωB97M-V_eV": 5.64}, {"dissociative attachment": "e⁻ + ScCl2(SMe) → ScCl(SMe) + Cl⁻", "eV": {"ωB97M-V": 1.65, "PBE0-D3(BJ)": 1.77, "r²SCAN-D4": 1.83, "B2GP-PLYP-D3(BJ)": 1.99, "CCSD(T)": 2.06}, "agreement": "They agree on its sign, and span 0.41 eV (25% of ωB97M-V's).", "of_which_eV": {"zero-point": -0.06, "spin–orbit": 0.0}, "dissociation_energy_of_ScCl2(SMe)⁻_into_these_in_ωB97M-V_eV": 3.3}, {"ion pair": "e⁻ + ScCl2(SMe) → ScCl(SMe)⁺ + Cl⁻ + e⁻", "eV": {"ωB97M-V": 8.16, "PBE0-D3(BJ)": 8.17, "r²SCAN-D4": 8.12, "B2GP-PLYP-D3(BJ)": 8.27, "CCSD(T)": 8.32}, "agreement": "They agree on its sign, and span 0.20 eV (2% of ωB97M-V's).", "of_which_eV": {"zero-point": -0.04, "spin–orbit": 0.0}}]}, {"parts": [{"species": "ScCl2", "name": "scandium dichloride", "spins": {"ScCl2": "doublet", "ScCl2⁺": "singlet", "ScCl2⁻": "singlet"}, "in_ωB97M-V_eV": {"adiabatic ionisation energy": 7.17, "adiabatic electron affinity": 1.57}}, {"species": "SMe", "name": "methanethiyl radical", "spins": {"SMe": "doublet", "SMe⁺": "singlet", "SMe⁻": "singlet"}, "in_ωB97M-V_eV": {"adiabatic ionisation energy, to SMe⁺ (rearranged)": 7.86, "adiabatic electron affinity": 1.8}, "notes": ["SMe⁺ has 1 stretched or broken C–H bond (2.25 Å) and 1 new S–H contact at a bonding distance (1.35 Å).", "In the search's def2-SVP, the lowest form with the neutral's bonds is a triplet 1.2 eV higher, which may not be a minimum."]}], "thresholds": [{"bond dissociation energy at 0 K": "ScCl2(SMe) → ScCl2 + SMe", "eV": {"ωB97M-V": 3.61, "PBE0-D3(BJ)": 3.74, "r²SCAN-D4": 3.76, "B2GP-PLYP-D3(BJ)": 3.88, "CCSD(T)": 4.02}, "agreement": "They agree on its sign, and span 0.41 eV (11% of ωB97M-V's).", "of_which_eV": {"zero-point": -0.1, "spin–orbit": -0.01}}, {"dissociative ionisation": "e⁻ + ScCl2(SMe) → ScCl2⁺ + SMe + 2 e⁻", "eV": {"ωB97M-V": 10.78, "PBE0-D3(BJ)": 10.75, "r²SCAN-D4": 10.69, "B2GP-PLYP-D3(BJ)": 10.89, "CCSD(T)": 10.94}, "agreement": "They agree on its sign, and span 0.25 eV (2% of ωB97M-V's).", "of_which_eV": {"zero-point": -0.09, "spin–orbit": -0.01}, "dissociation_energy_of_ScCl2(SMe)⁺_into_these_in_ωB97M-V_eV": 1.87}, {"dissociative ionisation": "e⁻ + ScCl2(SMe) → ScCl2 + SMe⁺ (rearranged) + 2 e⁻", "eV": {"ωB97M-V": 11.46, "PBE0-D3(BJ)": 11.75, "r²SCAN-D4": 11.74, "B2GP-PLYP-D3(BJ)": 11.79, "CCSD(T)": 11.9}, "agreement": "They agree on its sign, and span 0.44 eV (4% of ωB97M-V's).", "of_which_eV": {"zero-point": -0.12, "spin–orbit": 0.0}, "dissociation_energy_of_ScCl2(SMe)⁺_into_these_in_ωB97M-V_eV": 2.55}, {"dissociative attachment": "e⁻ + ScCl2(SMe) → ScCl2⁻ + SMe", "eV": {"ωB97M-V": 2.04, "PBE0-D3(BJ)": 2.24, "r²SCAN-D4": 2.32, "B2GP-PLYP-D3(BJ)": 2.26, "CCSD(T)": 2.26}, "agreement": "They agree on its sign, and span 0.28 eV (14% of ωB97M-V's).", "of_which_eV": {"zero-point": -0.11, "spin–orbit": -0.01}, "dissociation_energy_of_ScCl2(SMe)⁻_into_these_in_ωB97M-V_eV": 3.69}, {"dissociative attachment": "e⁻ + ScCl2(SMe) → ScCl2 + SMe⁻", "eV": {"ωB97M-V": 1.81, "PBE0-D3(BJ)": 2.05, "r²SCAN-D4": 2.06, "B2GP-PLYP-D3(BJ)": 2.16, "CCSD(T)": 2.21}, "agreement": "They agree on its sign, and span 0.40 eV (22% of ωB97M-V's).", "of_which_eV": {"zero-point": -0.09, "spin–orbit": 0.0}, "dissociation_energy_of_ScCl2(SMe)⁻_into_these_in_ωB97M-V_eV": 3.46}, {"ion pair": "e⁻ + ScCl2(SMe) → ScCl2⁺ + SMe⁻ + e⁻", "eV": {"ωB97M-V": 8.98, "PBE0-D3(BJ)": 9.06, "r²SCAN-D4": 9.0, "B2GP-PLYP-D3(BJ)": 9.17, "CCSD(T)": 9.13}, "agreement": "They agree on its sign, and span 0.19 eV (2% of ωB97M-V's).", "of_which_eV": {"zero-point": -0.07, "spin–orbit": 0.0}}]}], "notes": ["In ωB97M-V the lowest dissociative ionisation here is e⁻ + ScCl2(SMe) → ScCl2⁺ + SMe + 2 e⁻, at 10.78 eV. It's the lowest in the other methods too.", "In ωB97M-V the lowest dissociative attachment here is e⁻ + ScCl2(SMe) → ScCl(SMe) + Cl⁻, at 1.65 eV. It's the lowest in the other methods too."]}, "structures": [{"species": "ScCl2(SMe)", "spin": "singlet", "in_ωB97X-D3(BJ)": {"parts": [{"part": "Sc", "count": 1, "Hirshfeld_charge_e": 0.65}, {"part": "Cl", "count": 1, "distances_Å": {"Sc–Cl": 2.291}, "Hirshfeld_charge_e": -0.25}, {"part": "Cl", "count": 1, "distances_Å": {"Sc–Cl": 2.278}, "Hirshfeld_charge_e": -0.24}, {"part": "SMe", "count": 1, "distances_Å": {"Sc–S": 2.335}, "Hirshfeld_charge_e": -0.15}], "angles_degrees": {"Cl–Sc–Cl": [124], "Cl–Sc–S": [116, 120]}, "zero_point_energy_eV": 1.137, "harmonic_wavenumbers_cm⁻¹": "51 76 83 92 107 115 352 476 488 730 976 995 1381 1487 1495 3083 3171 3178", "atoms_Å": "Sc 0.000 0.000 0.000; Cl -1.052 1.669 -1.164; Cl 1.471 0.372 1.699; C -1.609 -2.053 -1.910; S -0.427 -2.234 -0.528; H -2.548 -2.529 -1.628; H -1.198 -2.558 -2.783; H -1.804 -1.011 -2.162"}}, {"species": "ScCl2(SMe)⁺", "spin": "doublet", "⟨S²⟩_in_ωB97M-V": 0.75, "starts_relaxed": {"by the learned potential": 22, "by DFT": 8}, "in_ωB97X-D3(BJ)": {"parts": [{"part": "Sc", "count": 1, "Hirshfeld_charge_e": 0.82, "Hirshfeld_spin": 0.03}, {"part": "Cl", "count": 2, "distances_Å": {"Sc–Cl": 2.215}, "Hirshfeld_charge_e": -0.13, "Hirshfeld_spin": 0.01}, {"part": "SMe", "count": 1, "distances_Å": {"Sc–S": 2.574}, "Hirshfeld_charge_e": 0.45, "Hirshfeld_spin": 0.95}], "angles_degrees": {"Cl–Sc–Cl": [120], "Cl–Sc–S": [100, 101]}, "zero_point_energy_eV": 1.113, "harmonic_wavenumbers_cm⁻¹": "35 60 66 79 95 137 312 460 524 722 845 996 1345 1434 1455 3052 3132 3200", "atoms_Å": "Sc 0.000 0.000 0.000; Cl -1.198 1.451 -1.168; Cl -0.639 -0.554 2.047; C -2.293 -2.236 -0.932; S -0.534 -2.187 -1.248; H -2.433 -2.390 0.144; H -2.732 -3.057 -1.496; H -2.744 -1.279 -1.205"}}, {"species": "ScCl2(SMe)⁻", "spin": "doublet", "⟨S²⟩_in_ωB97M-V": 0.75, "starts_relaxed": {"by the learned potential": 22, "by DFT": 7}, "in_ωB97X-D3(BJ)": {"parts": [{"part": "Sc", "count": 1, "Hirshfeld_charge_e": 0.18, "Hirshfeld_spin": 0.94}, {"part": "Cl", "count": 1, "distances_Å": {"Sc–Cl": 2.397}, "Hirshfeld_charge_e": -0.4, "Hirshfeld_spin": 0.02}, {"part": "Cl", "count": 1, "distances_Å": {"Sc–Cl": 2.409}, "Hirshfeld_charge_e": -0.39, "Hirshfeld_spin": 0.02}, {"part": "SMe", "count": 1, "distances_Å": {"Sc–S": 2.475}, "Hirshfeld_charge_e": -0.4, "Hirshfeld_spin": 0.02}], "angles_degrees": {"Cl–Sc–Cl": [122], "Cl–Sc–S": [119]}, "zero_point_energy_eV": 1.108, "harmonic_wavenumbers_cm⁻¹": "29 71 78 83 90 108 272 379 384 741 968 990 1376 1492 1498 3053 3126 3130", "atoms_Å": "Sc 0.000 0.000 0.000; Cl 0.895 -0.937 -2.016; Cl 1.202 1.625 1.310; C -2.270 0.198 2.339; S -2.249 -0.709 0.753; H -2.390 -0.505 3.165; H -1.352 0.766 2.506; H -3.106 0.899 2.354"}}], "notes_on_the_results": {"doubts": ["ωB97M-V is 0.43 eV from CCSD(T) for e⁻ + ScCl2(SMe) → ScCl2 + SMe⁺ (rearranged) + 2 e⁻ (and over 0.35 eV for 3 more thresholds), so the main value is unsure.", "In B2GP-PLYP-D3(BJ), ScCl(SMe) slid away from the electronic state that it started in.", "In the reference determinant of CCSD(T), ScCl(SMe)⁻ is a mixture of spins (⟨S²⟩ is 0.64, against 0.00 for a pure singlet), which makes CCSD(T) and B2GP-PLYP-D3(BJ) less sure.", "In the reference determinant of CCSD(T), ScCl2⁻ is a mixture of spins (⟨S²⟩ is 0.34, against 0.00 for a pure singlet), which makes CCSD(T) less sure."]}, "run_times": ["ωB97X-D3(BJ) relaxations of a neutral species, with its vibrations, and its single points in four functionals and with spin–orbit coupling, and its ions at that structure, its Hartree–Fock orbitals and its dipole in small fields, in PySCF, 5 runs (1 to 8 atoms): 20 to 1,738 s each on 4 vCPUs (AMD EPYC, Intel Xeon).", "CCSD(T) in a quadruple-zeta basis, in PySCF, 6 runs (8 atoms): 254 to 1,855 s each on 16 vCPUs (AMD EPYC, Intel Xeon).", "search over the ions' shapes, conformers and spins, with the learned potential OrbMol-v2, 4 runs (3 to 8 atoms): 20 to 44 s each on 4 vCPUs (AMD EPYC).", "ωB97X-D3(BJ) relaxations of a cation, with its vibrations, and its single points in four functionals and with spin–orbit coupling, in PySCF, 6 runs (1 to 8 atoms): 14 to 2,841 s each on 4 vCPUs (AMD EPYC).", "ωB97X-D3(BJ) relaxations of an anion, with its vibrations, and its single points in four functionals and with spin–orbit coupling, in PySCF, 5 runs (1 to 8 atoms): 13 to 2,419 s each on 4 vCPUs (AMD EPYC).", "search over shapes, conformers and spins, with the learned potential OrbMol-v2 (7 atoms): 24 s on 4 vCPUs (AMD EPYC).", "CCSD(T) in a quadruple-zeta basis, in PySCF, 9 runs (3 to 7 atoms): 49 to 1,180 s each on 8 vCPUs (AMD EPYC, Intel Xeon).", "CCSD(T) in a quadruple-zeta basis, in PySCF, 6 runs (1 to 5 atoms): 6 to 41 s each on 4 vCPUs (AMD EPYC)."]}